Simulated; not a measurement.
{"formula": "Ca2Ir3Ge4", "space_group": "Cmce", "property": "Mössbauer parameters", "of": {"nucleus": "193Ir"}, "method": {"name": "r²SCAN", "program": "dft", "known_error": "These runs use's own PAW data, which differ from the ground state's."}, "notes": ["Spin–orbit coupling is left out, which can move the gradients at and beside Ir. In our tests it moved some heavy elements' by next to nothing, and Bi's in Bi₂Se₃ by over half.", "Where the asymmetry is near 1, the signs and Vzz's axis say little."], "values": {"sites": {"Ir1": {"isomer_shift_mm_per_s": 0.03, "quadrupole_splitting_mm_per_s": 1.87, "Vzz_1e21_V_per_m2": 10.5, "asymmetry": 0.98}, "Ir2": {"isomer_shift_mm_per_s": -0.07, "quadrupole_splitting_mm_per_s": 2.69, "Vzz_1e21_V_per_m2": 16.0, "asymmetry": 0.75, "Vzz_axis": "along c"}}, "mean_isomer_shift_mm_per_s": -0.04}, "structure": {"cell": {"a": 5.674, "b": 15.029, "c": 7.41}, "sites": [["Ca", "8f", 0, 0.1097, 0.4037], ["Ir", "4a", 0, 0, 0], ["Ir", "8e", 0.25, 0.2761, 0.25], ["Ge", "8e", 0.25, 0.4401, 0.25], ["Ge", "8f", 0, 0.185, 0.0275]], "relaxed_in": "r²SCAN", "starting_structure": "a calculated one from the Alexandria database"}, "ground_state": {"method": "r²SCAN", "program": "dft", "energy_above_hull_meV_per_atom": 92, "magnetic_order": "none"}, "notes_on_the_results": {"notes": ["The parameters are for atoms at rest. Velocities are for the γ ray of 73 keV. The splitting has the sign of eQVzz, for the ground level's tabulated quadrupole moment Q of +751 mb (Stone, IAEA, INDC(NDS)-0833, 2021). A site's number counts its element's sites in the structure's order.", "At Ir1 the asymmetry is so near 1 that the quadrupole splitting and Vzz have no sign.", "By Löwdin's projections in the DFT code, Ir1's d orbitals hold 8.07 electrons, and dxy + dx²−y² − (dxz + dyz)/2 − dz² is +0.10, with z along the axis of Vzz; Ir2's d orbitals hold 8.09 electrons, and dxy + dx²−y² − (dxz + dyz)/2 − dz² is −0.03, with z along the axis of Vzz. These counts move charge from anions to cations, so they compare only between sites with like neighbours, and to about 0.03 electron. A positive imbalance makes Vzz more positive, but uneven p orbitals, which aren't counted, often outweigh it.", "The isomer shift is against Ir metal, from the density at the nucleus by a straight line that is fitted to the measured shifts of 7 sites. So few sites make the known error itself unsure, and five of them are complex ions, which we calculated in salts of our own choice."]}, "run_times": {"this_property": ["r²SCAN single point with electric field gradients (18 atoms, 672 k-points): 2.2 min on 4 vCPUs (Intel Xeon).", "r²SCAN single point with electric field gradients on a coarser k-mesh as a check (18 atoms, 320 k-points): 2.7 min on 4 vCPUs (Intel Xeon).", "r²SCAN single point (18 atoms, 320 k-points): 35 s on 16 vCPUs (Intel Xeon).", "Together these used 29 vCPU-minutes."]}}